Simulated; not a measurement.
{"formula": "Ta14W", "space_group": "P4_2/mnm", "property": "Bader charges", "method": {"name": "r²SCAN, with Bader's analysis of the density", "program": "our DFT code", "known_error": "In our tests on over 100 crystals, our DFT code's and VASP's mean charges of an element differed by 0.01 e in the median, and by about 0.3 e at most, in perchlorates, where our DFT code's match a calculation with all the electrons."}, "notes": ["Sites are numbered by element in the order of the structure's list, and are given only where an element's atoms differ by 0.05 e or more.", "A Bader charge is not an oxidation state: in a salt it's usually smaller, and in an alloy it also counts how the atoms share the space.", "Our own script averages the atoms' charges, and gives any maximum of the density on a bond between two like atoms of a non-metal or metalloid to those atoms.", "Electrons between the atoms, as in an electride, count as an atom's unless the density has a maximum there.", "The values leave out spin–orbit coupling."], "values": {"mean_charges_e": {"Ta": 0.09, "W": -1.31}, "charges_of_unlike_sites_e": {"Ta1": 0.48, "Ta2": -0.18, "Ta3": 0.05, "Ta4": 0.21}, "mean_basin_volumes_Å3": {"Ta": 18.1, "W": 21.2}}, "structure": {"cell": {"a": 10.158, "c": 5.315}, "sites": [["Ta", "4f", 0.3961, 0.3961, 0], ["Ta", "8i", 0.0666, 0.7412, 0], ["Ta", "8i", 0.1287, 0.465, 0], ["Ta", "8j", 0.1803, 0.1803, 0.2511], ["W", "2a", 0, 0, 0]], "relaxed_in": "r²SCAN", "starting_structure": "a calculated one from the Open Quantum Materials Database"}, "ground_state": {"method": "r²SCAN", "program": "our DFT code", "energy_above_hull_meV_per_atom": 2, "magnetic_order": "none"}, "run_times": {"this_property": ["Our DFT code, r²SCAN single point with Bader charges (30 atoms, 160 k-points): 1.7 min on 16 vCPUs (Intel Xeon)."]}}